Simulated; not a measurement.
{"material": "amorphous SiO₂/largely crystalline HfO₂ with an oxide layer of 75% V and 25% La", "family": "dipole layers between amorphous silica and largely crystalline hafnia", "design": {"dopant": "La", "codopant": "V", "share": 75}, "added_cations_1e14_per_cm2": {"La": 1.81, "V": 5.44}, "method": "Learned potentials made this structure. NEP89 quenched the two films, and PET-MAD relaxed them, and then, with every mass set to 25 u, melted the middle of the stack at 5000 K, held it at 3200 K for 4.5 ps, cooled it to 1400 K in 9 ps and then to 100 K, and relaxed it. r²SCAN at 500 eV (PAW, Γ point, dipole correction) then relaxed it for up to 12 steps, towards 0.12 eV/Å. Atoms tagged 0 stayed where the potentials put them, and those tagged 2 moved as one body. The undoped stacks' and crystalline oxides' values were calculated beforehand in the DFT code, with the same PAW files. A threshold shift is the vacuum step of a blank, which is the same stack with a layer of HfO₂, less this stack's.", "check_against_measurements": "This method missed its check: for six elements, differences between mean shifts were 0.32 V off, where 0.25 was allowed and predicting no change gives 0.44. That supports a large change's direction, and not its size. The other quantities are unchecked. No measured shift was compared for V.", "limits": "There is no silicon channel, gate metal or fixed charge, and the layer was put at the interface by hand. The potentials have no explicit long-range electrostatics. PET-MAD's energies favour large dipoles more than r²SCAN's do, so it probably exaggerates differences between layers. The slab's free faces can set its gap. The melt's height is fixed by an assumed volume for each oxide, which the added thickness mostly repeats.", "note": "This is one small glass. Its step scatters from glass to glass by 0.6 to 1.2 V, depending on the layer, so only the mean of many is a prediction. A state's shares are as the DFT code divides it among the atoms, and another division would give other shares.", "zero_of_the_shifts": "The blank only adds HfO₂ to HfO₂, which should shift nothing, yet its vacuum step lies 0.26 ± 0.05 V from that of the stack with no layer, for an unknown cause. So the zero of these shifts is unsure by about that much, and those from the blank were mostly more negative than the measured ones.", "threshold_shift_of_all_cells_V": {"mean": -0.343, "standard_error": 0.073, "cells": 127, "mean_from_the_stack_with_no_layer": -0.077}, "r2SCAN": {"vacuum_step_hafnia_less_silica_eV": -1.188, "slab_gap_eV": 1.783, "highest_filled_state_shares": {"Si": 0.01, "O": 0.93, "Hf": 0.04, "V": 0.01, "La": 0.01}, "lowest_empty_state_shares": {"Si": 0.01, "O": 0.26, "Hf": 0.01, "V": 0.73, "La": 0.0}, "threshold_shift_V": -0.438, "largest_force_left_eV_per_angstrom": 0.117, "dopants": {"La": {"effective_coordination_number": 5.71, "oxygen_bond_angstrom": 2.407, "share_of_its_oxygens_on_Si": 0.08, "share_of_its_oxygens_on_Hf": 0.67}, "V": {"effective_coordination_number": 3.78, "oxygen_bond_angstrom": 1.708, "share_of_its_oxygens_on_Si": 0.33, "share_of_its_oxygens_on_Hf": 0.33}}, "Si_O_Si_bridges": 43, "oxygens_on_one_Si": 10, "O_O_bonds": 0}, "structure_from_the_learned_potentials": {"cell_angstrom": [10.5, 10.5, 30.0], "elements": "Si Si O O Si O O Si O Si Si Si O O O O Si Si O O O O Si O O O O O Si O Si O O O O O Si O Si O Si O O O O O O O O O Si O Si Si Si Si O Si O O O O O Si Si O O O O O O Si O O O O O O Hf O O O O O Hf O O Hf O Hf O O Hf O O O Hf Hf O Hf Hf O O Hf O O O O Hf Hf O Hf Hf Hf O O O O Hf O O O O O O O Hf O Hf Hf O O Hf O O O O Hf Hf Hf O Hf O O O O O O O O V O O O V O La La O V O O O O V V V O O O", "tags": "10011110111001011101001010100101101010011100011111101000111000010011101011221221211222222111112112122221121222212121111222111111212221212121112211111111111111111111111111", "positions_angstrom": [[3.932, 5.453, 13.416], [10.06, 7.42, 6.339], [2.42, 7.739, 7.477], [3.174, 7.958, 9.789], [9.793, 0.972, 16.623], [0.682, 3.668, 9.399], [4.962, 4.416, 12.649], [6.4, 3.985, 6.885], [6.713, 0.567, 11.055], [2.868, 1.454, 11.793], [9.62, 9.996, 13.803], [7.18, 6.887, 6.032], [9.618, 8.591, 7.39], [8.405, 0.172, 12.999], [2.889, 2.609, 8.401], [0.841, 9.174, 9.737], [1.415, 4.096, 12.784], [7.812, 3.694, 9.59], [6.654, 5.325, 5.942], [0.213, 4.496, 11.823], [2.307, 5.9, 5.681], [6.117, 7.909, 5.302], [5.018, 3.612, 11.225], [0.992, 3.598, 6.875], [1.988, 2.609, 12.518], [8.722, 7.001, 5.473], [8.949, 4.775, 10.029], [6.251, 1.048, 8.449], [8.091, 9.01, 7.755], [5.936, 0.734, 13.68], [3.432, 8.661, 8.327], [2.048, 0.969, 10.491], [4.323, 2.134, 11.45], [0.709, 1.144, 8.322], [8.301, 2.103, 9.562], [4.889, 4.062, 7.454], [0.063, 4.902, 10.269], [2.571, 5.163, 8.156], [4.986, 8.916, 5.927], [0.763, 6.424, 10.113], [1.537, 0.075, 9.253], [1.803, 8.162, 11.95], [0.806, 8.001, 5.434], [0.138, 6.085, 7.099], [6.625, 2.439, 6.304], [9.184, 5.868, 14.847], [0.392, 10.165, 12.853], [6.754, 7.153, 14.817], [0.849, 4.168, 14.308], [6.548, 3.637, 10.643], [1.61, 7.839, 10.377], [2.778, 10.134, 8.32], [1.844, 9.411, 13.005], [1.266, 2.675, 8.21], [3.678, 4.028, 8.521], [6.469, 0.862, 6.824], [4.56, 6.955, 13.001], [6.87, 0.05, 12.562], [6.457, 8.927, 12.608], [7.447, 4.266, 8.084], [7.717, 10.283, 6.768], [4.834, 8.659, 7.533], [3.55, 8.438, 5.24], [7.376, 0.738, 9.589], [1.484, 5.181, 6.93], [7.299, 7.582, 7.518], [9.848, 0.112, 15.259], [8.013, 9.762, 9.217], [1.996, 8.883, 14.485], [5.354, 0.035, 5.899], [2.975, 0.082, 12.671], [2.321, 7.546, 5.862], [2.61, 7.724, 21.178], [0.113, 2.351, 16.253], [3.66, 4.327, 24.709], [6.106, 7.821, 24.757], [7.771, 0.808, 21.13], [6.425, 6.069, 22.944], [7.542, 0.821, 23.224], [2.418, 9.611, 19.1], [3.705, 6.066, 22.748], [10.329, 4.4, 20.857], [1.675, 4.505, 17.072], [8.959, 9.569, 22.748], [7.543, 4.32, 23.23], [8.913, 7.822, 24.705], [3.659, 0.822, 24.7], [2.294, 7.818, 23.226], [6.101, 0.817, 24.749], [1.315, 4.325, 19.397], [4.832, 0.092, 16.956], [2.753, 2.701, 19.042], [8.92, 9.569, 20.582], [5.105, 5.813, 18.709], [8.907, 0.823, 24.701], [10.417, 0.12, 17.82], [1.382, 0.895, 19.118], [10.207, 6.069, 24.334], [8.045, 7.802, 21.174], [2.294, 4.32, 23.231], [4.959, 9.567, 24.328], [6.424, 2.571, 22.942], [1.179, 9.57, 22.946], [6.523, 4.359, 19.22], [1.062, 7.498, 17.199], [6.104, 4.316, 24.76], [0.193, 2.648, 19.096], [8.953, 2.574, 22.748], [4.956, 6.068, 24.336], [2.291, 0.821, 23.229], [3.704, 2.577, 22.75], [8.962, 5.989, 20.612], [7.546, 7.819, 23.23], [3.969, 2.547, 20.643], [1.175, 6.069, 22.939], [2.504, 0.926, 21.048], [7.818, 2.613, 19.349], [5.33, 2.424, 18.853], [9.342, 2.547, 20.634], [8.911, 4.327, 24.706], [3.707, 9.567, 22.744], [1.174, 2.57, 22.939], [5.016, 0.604, 20.547], [4.935, 8.008, 20.122], [2.531, 4.287, 21.074], [10.252, 0.621, 20.553], [4.011, 2.148, 17.204], [7.541, 9.719, 19.06], [10.206, 9.568, 24.335], [3.913, 6.149, 20.498], [0.856, 7.817, 24.756], [0.85, 0.821, 24.758], [4.956, 2.57, 24.335], [5.063, 4.296, 20.719], [0.854, 4.317, 24.756], [7.763, 4.409, 21.07], [3.663, 7.82, 24.698], [3.609, 9.435, 20.638], [10.205, 2.57, 24.333], [3.556, 5.706, 17.087], [4.789, 9.167, 14.719], [6.652, 0.956, 19.45], [6.43, 9.568, 22.936], [8.953, 6.071, 22.748], [2.602, 5.896, 18.996], [4.272, 7.583, 16.971], [4.158, 4.322, 10.037], [2.547, 5.231, 12.612], [9.251, 8.405, 14.049], [8.786, 7.572, 16.9], [8.539, 7.253, 15.144], [8.007, 3.305, 14.783], [7.131, 9.86, 15.777], [5.789, 2.022, 15.898], [5.805, 0.182, 15.435], [4.44, 4.025, 17.041], [6.262, 7.787, 18.146], [2.667, 9.274, 16.583], [8.295, 1.54, 16.945], [1.378, 3.402, 15.765], [3.695, 5.523, 14.986], [10.255, 5.717, 18.744], [10.034, 8.179, 19.494], [7.639, 6.075, 19.134], [5.613, 8.018, 13.804], [10.183, 7.28, 18.03], [7.367, 2.885, 16.166], [7.158, 4.214, 17.2], [2.36, 0.992, 17.317], [2.791, 2.619, 15.431]]}, "structure_after_r2SCAN": {"cell_angstrom": [10.5, 10.5, 30.0], "elements": "Si Si O O Si O O Si O Si Si Si O O O O Si Si O O O O Si O O O O O Si O Si O O O O O Si O Si O Si O O O O O O O O O Si O Si Si Si Si O Si O O O O O Si Si O O O O O O Si O O O O O O Hf O O O O O Hf O O Hf O Hf O O Hf O O O Hf Hf O Hf Hf O O Hf O O O O Hf Hf O Hf Hf Hf O O O O Hf O O O O O O O Hf O Hf Hf O O Hf O O O O Hf Hf Hf O Hf O O O O O O O O V O O O V O La La O V O O O O V V V O O O", "tags": "10011110111001011101001010100101101010011100011111101000111000010011101011221221211222222111112112122221121222212121111222111111212221212121112211111111111111111111111111", "positions_angstrom": [[4.085, 5.349, 13.377], [10.06, 7.42, 6.339], [2.42, 7.739, 7.477], [3.205, 7.938, 9.774], [10.176, 0.691, 16.609], [0.71, 3.657, 9.412], [5.049, 4.271, 12.611], [6.4, 3.985, 6.885], [6.849, 0.579, 11.059], [2.994, 1.394, 11.721], [9.849, 9.86, 13.736], [7.18, 6.887, 6.032], [9.618, 8.591, 7.39], [8.622, 0.012, 12.925], [2.889, 2.609, 8.401], [0.871, 9.151, 9.76], [1.566, 4.032, 12.787], [7.87, 3.682, 9.562], [6.654, 5.325, 5.942], [0.327, 4.429, 11.859], [2.307, 5.9, 5.681], [6.117, 7.909, 5.302], [5.084, 3.54, 11.156], [0.992, 3.598, 6.875], [2.173, 2.57, 12.473], [8.722, 7.001, 5.473], [9.001, 4.743, 10.063], [6.251, 1.048, 8.449], [8.091, 9.01, 7.755], [6.163, 0.561, 13.662], [3.432, 8.661, 8.327], [2.069, 0.948, 10.481], [4.434, 2.045, 11.306], [0.709, 1.144, 8.322], [8.36, 2.097, 9.482], [4.889, 4.062, 7.454], [0.116, 4.874, 10.318], [2.571, 5.163, 8.156], [4.986, 8.916, 5.927], [0.797, 6.4, 10.153], [1.535, 0.066, 9.253], [1.916, 8.108, 11.95], [0.806, 8.001, 5.434], [0.138, 6.085, 7.099], [6.625, 2.439, 6.304], [9.469, 5.662, 14.482], [0.64, 10.164, 12.853], [7.095, 6.986, 14.646], [1.12, 4.002, 14.353], [6.609, 3.602, 10.595], [1.655, 7.814, 10.387], [2.778, 10.134, 8.32], [2.069, 9.369, 12.978], [1.266, 2.675, 8.21], [3.678, 4.028, 8.521], [6.469, 0.862, 6.824], [4.775, 6.814, 12.93], [7.08, -0.072, 12.499], [6.661, 8.806, 12.465], [7.447, 4.266, 8.084], [7.717, 10.283, 6.768], [4.834, 8.659, 7.533], [3.55, 8.438, 5.24], [7.419, 0.748, 9.556], [1.484, 5.181, 6.93], [7.299, 7.582, 7.518], [10.052, -0.122, 15.23], [8.034, 9.759, 9.208], [2.29, 8.835, 14.444], [5.354, 0.035, 5.899], [3.187, 0.017, 12.567], [2.321, 7.546, 5.862], [3.121, 7.454, 21.097], [0.502, 2.058, 16.221], [4.201, 4.044, 24.632], [6.646, 7.538, 24.68], [8.268, 0.523, 21.024], [6.966, 5.786, 22.868], [8.083, 0.538, 23.148], [2.919, 9.348, 19.018], [4.245, 5.783, 22.671], [10.834, 4.124, 20.792], [2.104, 4.192, 17.062], [9.5, 9.286, 22.671], [8.083, 4.037, 23.154], [9.454, 7.538, 24.628], [4.2, 0.539, 24.623], [2.834, 7.535, 23.149], [6.641, 0.534, 24.672], [1.804, 4.044, 19.342], [5.246, -0.147, 16.91], [3.259, 2.432, 18.973], [9.398, 9.287, 20.477], [5.568, 5.512, 18.628], [9.448, 0.54, 24.624], [10.893, -0.172, 17.743], [1.873, 0.617, 19.053], [10.748, 5.786, 24.257], [8.578, 7.522, 21.093], [2.834, 4.037, 23.154], [5.499, 9.284, 24.251], [6.965, 2.288, 22.865], [1.72, 9.287, 22.87], [7.023, 4.097, 19.17], [1.546, 7.161, 17.094], [6.645, 4.033, 24.683], [0.69, 2.364, 19.042], [9.493, 2.291, 22.671], [5.497, 5.785, 24.259], [2.831, 0.538, 23.152], [4.244, 2.294, 22.673], [9.47, 5.716, 20.533], [8.086, 7.536, 23.153], [4.484, 2.274, 20.568], [1.715, 5.786, 22.862], [3.023, 0.65, 20.968], [8.311, 2.377, 19.316], [5.824, 2.197, 18.753], [9.846, 2.265, 20.573], [9.452, 4.044, 24.629], [4.247, 9.284, 22.667], [1.714, 2.287, 22.862], [5.528, 0.329, 20.409], [5.433, 7.725, 20.042], [3.048, 3.996, 21.001], [10.748, 0.327, 20.467], [4.442, 1.944, 17.144], [7.999, 9.433, 18.968], [10.747, 9.285, 24.258], [4.408, 5.879, 20.43], [1.396, 7.534, 24.679], [1.39, 0.538, 24.681], [5.496, 2.286, 24.258], [5.58, 4.019, 20.666], [1.395, 4.034, 24.679], [8.276, 4.157, 21.004], [4.204, 7.537, 24.622], [4.122, 9.166, 20.555], [10.745, 2.287, 24.256], [3.975, 5.478, 17.044], [5.119, 8.936, 14.666], [7.168, 0.703, 19.315], [6.97, 9.285, 22.86], [9.494, 5.788, 22.671], [3.062, 5.635, 18.954], [4.722, 7.337, 16.926], [4.189, 4.305, 10.028], [2.666, 5.204, 12.616], [9.578, 8.237, 13.873], [9.255, 7.227, 16.695], [8.896, 7.037, 14.934], [8.534, 2.917, 14.782], [7.492, 9.608, 15.649], [6.243, 1.776, 15.88], [6.164, -0.045, 15.386], [4.862, 3.801, 16.872], [6.746, 7.494, 18.058], [3.091, 9.027, 16.521], [8.681, 1.233, 17.032], [1.741, 3.147, 15.728], [3.92, 5.4, 14.95], [10.722, 5.43, 18.661], [10.468, 7.924, 19.291], [8.133, 5.81, 19.058], [5.908, 7.837, 13.678], [10.629, 6.956, 17.876], [7.829, 2.6, 16.161], [7.65, 3.974, 17.129], [2.8, 0.755, 17.232], [3.149, 2.39, 15.34]]}, "run_times": ["melt and quench of 2 cells with the learned potential PET-MAD, 64 runs (170 atoms): 3,049 to 9,246 s each on 4 vCPUs (AMD EPYC).", "r²SCAN relaxation, 128 runs (170 atoms): 120 to 1,245 s each on 16 vCPUs (AMD EPYC, Intel Xeon).", "HSE06 single point, 4 runs (170 atoms): 857 to 1,393 s each on 16 vCPUs (AMD EPYC, Intel Xeon)."]}